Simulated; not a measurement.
{"formula": "W4Fe2C", "space_group": "Fd-3m", "property": "plasma frequency and Fermi velocity", "method": {"name": "r²SCAN", "program": "The DFT code and BoltzTraP2 26.3.1", "known_error": "In our tests on 28 metals, its plasma frequencies missed the measured ones by 13% in the median and were mostly too high, most of all in the magnets Fe and FeSn, at 1.7 and 2.6 times the measured."}, "notes": ["BoltzTraP2 interpolated the bands from 364 irreducible k-points. The sums over the Fermi surface are at 300 K, without spin–orbit coupling. The plasma frequency is Drude's, unscreened. All electrons are taken to have one mean free path λ, which isn't calculated. Correlations that make electrons heavier are left out.", "These are the figures of the magnetic order that is given, and can change much with that order.", "The remaining notes are on the crystal's structure and ground state.", "r²SCAN puts the magnetic metals Cr, Fe and Co too low in energy beside many of their compounds, so one that has been made can seem unstable, most of all where that element is among its competing phases.", "r²SCAN can give a metal moments that are too large, or that the real one lacks, and can choose the wrong order."], "values": {"plasma_frequency_eV": 3.06, "rms_fermi_velocity_1e5_m_per_s": 2.89, "resistivity_times_mean_free_path_1e-16_ohm_m2": 17.6, "spin_polarisation_of_current_percent": 40}, "structure": {"origin_choice": 2, "cell": {"a": 11.34}, "sites": [["W", "16c", 0, 0, 0], ["W", "48f", 0.4338, 0.125, 0.125], ["Fe", "32e", 0.2092, 0.2092, 0.2092], ["C", "16d", 0.5, 0.5, 0.5]], "relaxed_in": "r²SCAN", "starting_structure": "a guess, made by putting other elements into another crystal's structure, and relaxing or resizing it with learned potentials"}, "ground_state": {"method": "r²SCAN", "program": "dft", "energy_above_hull_meV_per_atom": 107, "magnetic_order": "ferromagnetic"}, "notes_on_the_results": {"notes": ["The mean plasma frequency is 2.56 eV for the majority spin and 1.68 eV for the minority spin, which add in squares. In these sums the two spins have 0.23 and 0.33 states per eV and atom, with root-mean-square velocities of 3.73 and 2.08 × 10⁵ m/s. With one relaxation time, the current's spin polarisation is 40%, in favour of the majority spin."]}, "run_times": {"this_property": ["r²SCAN single point with band energies, 14 runs (28 atoms, 6×6×6 k-mesh, spin-polarised): from 32 s (bands at 29 k-points) to 3.2 min (bands at 160 k-points) on 16 vCPUs (Intel Xeon), summing to 30 min.", "BoltzTraP2, band interpolation and Boltzmann transport, 5 runs (28 atoms, 27 bands): from 6 s (16 irreducible k-points) to 17 s (364 irreducible k-points) on 4 vCPUs (AMD EPYC), summing to 45 s.", "Together these used 8.1 vCPU-hours."]}}